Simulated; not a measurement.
{"fragment": "NH2", "formula": "H2N", "covered_by": "CH2CHCH2*, 3 in the cell, or 2.7 a nm²", "face": "Mo(321)", "about": "Part of a network of reactions for the thermal atomic layer deposition of Mo on itself. The slab was cut from the crystal at rev-vdW-DF2's lattice (a = 3.149 Å), and is 8.2 Å thick, with its lowest 45% of atoms held. It has narrow (110) terraces, between close-packed steps. In rev-vdW-DF2's tests of this slab with Cl, CO and an adatom, a finer k-mesh than the energies' moved an energy of adsorption by up to 0.02 eV (0.9%), a wider cell (where the site was the same) by 0.010 eV (0.5%), and more held layers by 0.007 eV (0.4%), where the percentages are of those energies' mean size.", "method": "Plane-wave PAW DFT in our DFT code. rev-vdW-DF2 made the structures and vibrations, from starts that learned potentials proposed, and r²SCAN+rVV10, optB88-vdW and RPBE are single points on those structures. optB88-vdW is close kin to rev-vdW-DF2, so their agreement shows little. RPBE has no dispersion, so it binds large fragments too weakly, to the slab and to each other. A star marks what is adsorbed. Energies are electronic, with no zero-point energy unless they say so. PET-MAD ran with D3 dispersion. The slab is Mo66, with its lowest 30 atoms held, in a cell of 1.11 nm² by 25 Å, with a dipole correction. Its k-mesh is 2×2 shifted for structures and 3×3 for energies, which are extrapolated from a Gaussian smearing of 0.2 eV. Each energy had a search for lower electronic states. rev-vdW-DF2's also tested for a magnet, and the other methods have spin only where it found one. In a bond or a structure the slab's atoms are marked (s) and the layer's (l), and z is from the slab's highest atom under the layer alone. Atoms count as bonded within 1.22 times the sum of their covalent radii plus 0.1 Å, and hollows of different stacking aren't told apart. Wavenumbers are with the slab held still, so by the reduced mass the stretch of a bond to one of its atoms is too low, by up to about half where that atom is much the lighter. The layer is held still too, so the stretch of a heavy atom's bond to one of its light atoms can be several times too low. The layer's copies are spectators, and whatever the equation names is added to them. Every structure has that same count, which stay whole on the slab but are arranged anew, and its energy is taken against the layer alone, as its own search arranged it, which needn't be the lowest way. What is added can squeeze the spectators into the rest of a small cell, which can cost more than on a wide face at this coverage. Only a metal atom that is added, bare or in a complex, may bond to spectators, and not if one of its ligands is their like. Any other bond to one counts as another species, and so as another step. Whether such a layer would form, or last at a process's temperature, isn't tested here.", "the_layer_alone_in_rev-vdW-DF2": {"copies_by_their_bonds": {"C to 1 Mo; C to 2 Mo; C to 3 Mo; H to 1 Mo (×2)": 3}}, "known_errors": ["Against 9 binding energies of H, O and small molecules on Ru, Rh and Ir, derived from measurements, the mean absolute error was 0.33 eV (29% of the mean size) in rev-vdW-DF2, 0.49 (43%) in r²SCAN+rVV10, 0.33 (29%) in optB88-vdW and 0.29 (25%) in RPBE. In rev-vdW-DF2, all of them were too strong. RPBE's error is mostly that of NH₃ and two alkanes, which it binds too weakly or not at all. In rev-vdW-DF2, 7 differences between them of over 0.2 eV (0.61 on average) were 25% off, and 100% had the right sign. So rev-vdW-DF2 missed our pass mark (0.2 eV and 25%, with differences under 50% off and 85% right in sign). Trends between faces are barely tested. No measured case had a halogen, a precursor or a large ligand, or was on Mo or a compound.", "That check is of clean faces. Among spectators only two values were checked, water's binding among O on Ru and CO's barrier to burning among O on Rh (with 0.44 of a layer, against the measured 0.5), and the mean absolute error was 0.18 eV (20% of the mean size) in rev-vdW-DF2, 0.33 (37%) in r²SCAN+rVV10, 0.18 (21%) in optB88-vdW and 0.27 (30%) in RPBE. These are too few for a pass.", "A lower arrangement may exist. A fragment that is no step's reactant has seldom had such a start.", "Of 161 random states and tops on covered faces, a search twice as long from another seed found one lower by over 0.1 eV for 29 (18%), by 1.12 eV at most, and only a higher one for 25. It found one for 1 of the 2 that had none.", "In 14 random cases with no spin in the narrower cells, VASP's r²SCAN+rVV10 gave the saddles' heights over their two ends within 0.008 eV of this program's on average (1.0% of their mean size), and 0.04 eV at worst."], "search": "The learned potential PET-MAD relaxed 68 starts, and then 32 changes to the lowest. Some were set aside, as a spectator broke up (7 starts). Another learned potential relaxed the lowest again. DFT relaxed 2 of the proposed structures.", "reaction": "NH3(g) → NH2* + 0.5 H2(g)", "its_energy_eV": {"covered": {"rev-vdW-DF2": -1.39, "r²SCAN+rVV10": -1.46, "optB88-vdW": -1.36, "RPBE": -0.59, "range": "0.87 eV, 72% of their mean size (0.10 eV without RPBE)", "signs": "agree"}, "clean": {"rev-vdW-DF2": -1.72, "r²SCAN+rVV10": -1.87, "optB88-vdW": -1.75, "RPBE": -1.31}}, "rise_from_the_clean_face_eV": {"rev-vdW-DF2": 0.33, "r²SCAN+rVV10": 0.41, "optB88-vdW": 0.38, "RPBE": 0.72, "range": "0.39 eV, 85% of their mean size (0.08 eV without RPBE)", "signs": "agree"}, "in_rev-vdW-DF2": {"bonded": "N to 2 Mo", "bonded_on_the_clean_face": "N to 2 Mo", "bonds_to_the_slab_Å": {"N1–Mo(s)": [2.16, 2.17]}, "own_bonds_Å": {"N1–H2": 1.02, "N1–H3": 1.03}, "bader_charge_e": -0.53, "bader_charges_e": {"N1": -1.23, "H2": 0.35, "H3": 0.34}, "work_function_eV": {"the_layer_alone": 3.6, "with_it": 3.44}, "wavenumbers_cm-1": "155 299 464 543 630 650 1471 3323 3412", "to_the_nearest_spectators_Å": ["H3–H(l) 2.06", "H2–H(l) 3.10", "H2–H(l) 3.20"], "structure_Å": "N1 0.00 0.00 1.58; H2 0.68 0.70 1.90; H3 -0.41 -0.44 2.41; Mo(s) -1.33 0.63 -0.01; Mo(s) 0.68 -1.24 -0.05; H(l) -1.91 -1.81 2.07; H(l) 0.93 3.73 1.31; H(l) 3.75 1.32 1.20"}, "run_times": ["a search for a fragment's layers with the learned potential PET-MAD (162 atoms): 6,556 s on 16 vCPUs (AMD EPYC).", "anneals by molecular dynamics, and relaxations with a learned potential, and not DFT (90 atoms): 117 s on one shared H100.", "relaxations with a learned potential, and not DFT, 2 runs (90 to 93 atoms): 1 s each on one shared H100.", "rev-vdW-DF2 relaxation of a slab in our DFT code, 6 runs (90 to 93 atoms): 117 to 466 s each on 16 vCPUs (Intel Xeon).", "rev-vdW-DF2 single point on a slab in our DFT code, with a search for lower electronic states, 4 runs (90 to 93 atoms): 73 to 850 s each on 16 vCPUs (AMD EPYC, Intel Xeon).", "a search for a fragment's poses with the learned potential PET-MAD (69 atoms): 84 s on 16 vCPUs (AMD EPYC).", "a search for a fragment's poses among spectators with the learned potential PET-MAD (93 atoms): 349 s on 16 vCPUs (AMD EPYC).", "r²SCAN+rVV10 single point on a slab in our DFT code, with a search for lower electronic states, 2 runs (90 to 93 atoms): 221 to 239 s each on 16 vCPUs (Intel Xeon).", "optB88-vdW single point on a slab in our DFT code, with a search for lower electronic states, 2 runs (90 to 93 atoms): 55 to 71 s each on 16 vCPUs (AMD EPYC).", "RPBE single point on a slab in our DFT code, with a search for lower electronic states, 2 runs (90 to 93 atoms): 47 to 49 s each on 16 vCPUs (AMD EPYC).", "rev-vdW-DF2 force constants of an adsorbate by finite differences in our DFT code (93 atoms): 1,035 s on 16 vCPUs (Intel Xeon)."]}